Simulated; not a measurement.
{"formula": "Sc6NbO12", "space_group": "R-3", "property": "electric field gradients and quadrupole couplings", "method": {"name": "r²SCAN", "program": "dft", "known_error": "In our tests on 74 crystals, none a known magnet or with a U, 83 quadrupole couplings lay typically 10% from the measured ones, but small ones can be far off, and in four salts with nearly degenerate d orbitals Fe's Mössbauer splittings were mostly 1.6 to 3 times too large."}, "notes": ["The gradients are for atoms at rest. Vzz is the tensor's principal value of largest size. A coupling is the size of eQVzz/h, for the isotope's tabulated quadrupole moment Q (Stone, IAEA, INDC(NDS)-0833, 2021). A site's number counts its element's sites in the structure's order.", "The gradients are those of the magnetic state, whose order, uneven filling of the orbitals or slight distortion can give a site a gradient or an asymmetry that the structure's symmetry forbids. Where it makes a site's atoms differ, the largest is given. An NQR line leaves out the hyperfine field of that order, which would split it.", "The remaining notes are on the crystal's structure and ground state.", "Without a U, r²SCAN can turn an insulating oxide or halide with moments into a metal.", "r²SCAN can give a metal moments that are too large, or that the real one lacks, and can choose the wrong order."], "caution": "Some of these results are doubtful; see the notes after them.", "structure": {"cell": {"a": 9.28, "c": 8.731}, "sites": [["Sc", "18f", 0.0352, 0.2516, 0.642], ["Nb", "3a", 0, 0, 0], ["O", "18f", 0.0263, 0.1935, 0.8803], ["O", "18f", 0.026, 0.2146, 0.394]], "relaxed_in": "r²SCAN", "starting_structure": "a calculated one from the Alexandria database"}, "values": {"sites": {"Sc": {"Vzz_1e21_V_per_m2": -4.02, "asymmetry": 0.84, "isotope": "45Sc", "quadrupole_coupling_size_MHz": 21.4, "highest_NQR_line_MHz": 4.23}, "Nb": {"Vzz_1e21_V_per_m2": 7.9, "asymmetry": 0.0, "Vzz_axis": "along c", "isotope": "93Nb", "quadrupole_coupling_size_MHz": 61.1, "highest_NQR_line_MHz": 10.2}, "O1": {"Vzz_1e21_V_per_m2": 1.33, "asymmetry": 0.66, "isotope": "17O", "quadrupole_coupling_size_MHz": 0.82, "highest_NQR_line_MHz": 0.229}, "O2": {"Vzz_1e21_V_per_m2": -1.41, "asymmetry": 0.41, "isotope": "17O", "quadrupole_coupling_size_MHz": 0.874, "highest_NQR_line_MHz": 0.254}}}, "ground_state": {"method": "r²SCAN", "program": "dft", "energy_above_hull_meV_per_atom": 72, "magnetic_order": "ferromagnetic", "kind_of_order_is_decided_in_this_method": false}, "notes_on_the_results": {"notes": ["By Löwdin's projections, Nb's d orbitals hold 3.02 electrons, and dxy + dx²−y² − (dxz + dyz)/2 − dz² is +0.08, with z along the axis of Vzz. These counts move charge from anions to cations, so they compare only between sites with like neighbours, and to about 0.03 electron. A positive imbalance makes Vzz more positive, but uneven p orbitals, which aren't counted, often outweigh it.", "At Sc, O1 and O2, a coarser mesh of k-points may change the gradient by up to a quarter, or by 0.04 × 10²¹ V/m² where it is small.", "Where the asymmetry is near 1, Vzz's sign and axis say little.", "The remaining notes are on the crystal's structure and ground state.", "The magnetic order is undecided, since no order with opposed spins was tried.", "The ground state's Fermi level lies about 0.2 eV below a gap of about 4.0 eV, with 1 hole between them for every 19 atoms."]}, "run_times": {"this_property": ["r²SCAN single point with electric field gradients, 2 runs (19 atoms, spin-polarised): 54 s (8×8×8 k-mesh) and 90 s (1,024 k-points) on 16 vCPUs (AMD EPYC).", "r²SCAN single point (19 atoms, 8×8×8 k-mesh, spin-polarised): 47 s on 16 vCPUs (AMD EPYC).", "Together these used 51 vCPU-minutes."]}}